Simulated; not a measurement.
{"formula": "CeAg2TeO6", "space_group": "R-3", "property": "spin–orbit splittings at the band edges", "method": {"name": "r²SCAN with spin–orbit coupling", "program": "dft", "known_error": "In our tests on 11 semiconductors with no atom heavier than tellurium, r²SCAN's split-off energies were typically 5% under the measured ones (in Carrier and Wei, arXiv:cond-mat/0403409), while its gaps are usually too narrow, and its spin splittings have had only one test against measurement (Sakano et al., arXiv:1205.3005)."}, "notes": ["The bands, and so the gap, were made self-consistent with spin–orbit coupling, with no atom moved.", "The crystal has an inversion, which with time reversal keeps every level twofold, so no band's spins are split.", "The remaining notes are on the crystal's structure and ground state.", "r²SCAN puts Cu's and Ag's filled d levels too high, so such a compound's gap is typically 0.8 to 1.5 eV too narrow, and can close.", "With spin–orbit coupling a gap in r²SCAN is usually too narrow, so it needn't be nearer the real one than the gap without."], "structure": {"cell": {"a": 5.677, "c": 14.349}, "sites": [["Ag", "6c", 0, 0, 0.2492], ["Ce", "3a", 0, 0, 0], ["Te", "3b", 0, 0, 0.5], ["O", "18f", 0.0297, 0.4235, 0.2441]], "relaxed_in": "r²SCAN", "starting_structure": "a calculated one from the Alexandria database"}, "values": {"r²SCAN_gap_without_the_coupling_eV": 1.34, "r²SCAN_gap_with_the_coupling_eV": 1.21, "valence_top_at": "Γ", "conduction_bottom_at": "Γ", "valence_spin_splitting_meV": 0, "valence_spin_splitting_coefficient_α_eV_Å": 0, "conduction_spin_splitting_meV": 0, "conduction_spin_splitting_coefficient_α_eV_Å": 0}, "ground_state": {"method": "r²SCAN", "program": "dft", "energy_above_hull_meV_per_atom": 2, "magnetic_order": "none"}, "notes_on_the_results": {"notes": ["Without the coupling, neither edge is a threefold level that lies clear of the other bands, so no split-off energy is given."]}, "run_times": {"this_property": ["r²SCAN+SOC single point with band energies (10 atoms, 4×4×4 k-mesh, with a search for the band edges over many further k-points): 8 s on 16 vCPUs (Intel Xeon)."]}}